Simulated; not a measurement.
{"formula": "Tb3Ni6Al2", "space_group": "Im-3m", "property": "orbital make-up of the electronic states", "method": {"name": "r²SCAN, with Löwdin's projections of the states", "program": "our DFT code", "known_error": "In our tests on 61 crystals, our DFT code and VASP agreed within 0.05 eV on a centre and 1 point on a share nine times in ten, but another choice of orbitals often changes a share by 10 to 60% of itself, and typically moves a centre by 0.1 eV, or by 0.3 for an early metal's d and 0.7 for a metal's p."}, "notes": ["Our DFT code projects the states on free atoms' orbitals, made orthogonal by Löwdin's method, and our own script averages over energy, so counts and shares are approximate.", "A shell's centre is the mean energy of the middle 80% of its filled states, over all its element's atoms, and its marks are the means around their 10% and 90% points. Its count includes its share of the bonds, so a formally empty shell has one too.", "Energies are from the Fermi level, and states are counted down to −12 eV, or −17 for Tb 5d and Al 3p. A shell may have gaps between its marks, so its centre is a mean and needn't be a level. Weight in a distant band can pull a mark far out, and the centre too.", "Densities of states are of both spins, and are converged to about 5%, except beside narrow peaks and in dips. Those at the Fermi level are averaged over about 0.1 eV, so beside a steep edge they take in its tail.", "The rest of the states lies in shells that aren't named, such as most elements' outer s, or in no orbital, as between the atoms. Most metals' empty p shells aren't projected on, so their neighbours' counts and shares take in part of that weight.", "The d shell of Tb is wide enough to take in part of the neighbours' states, so its weight in the filled states and at the Fermi level can be too high.", "The remaining notes are on the crystal's structure and ground state.", "Tb is calculated as trivalent, with its 4f electrons held in the core, so their moment and levels are left out. Its PAW file is pslibrary's, regenerated with an added f projector that was set by agreement with VASP."], "structure": {"cell": {"a": 8.877}, "sites": [["Tb", "12e", 0.2941, 0, 0], ["Ni", "24h", 0, 0.3339, 0.3339], ["Al", "8c", 0.25, 0.25, 0.25]], "relaxed_in": "r²SCAN", "starting_structure": "a calculated one from the Materials Project"}, "values": {"filled_shells": {"Tb 5d": {"electrons_per_atom": 2.3, "centre_eV": -2.48, "lower_mark_eV": -5.3, "upper_mark_eV": -0.4}, "Ni 3d": {"electrons_per_atom": 8.9, "centre_eV": -2.07, "lower_mark_eV": -3.3, "upper_mark_eV": -1.0}, "Al 3p": {"electrons_per_atom": 2.4, "centre_eV": -3.17, "lower_mark_eV": -5.4, "upper_mark_eV": -0.7}}, "states_at_the_fermi_level_per_eV_per_atom": 0.59, "mean_states_per_eV_per_atom_in_ranges_from_the_fermi_level": {"−1.5 to 0 eV": 1.23, "−0.3 to 0 eV": 0.53, "0 to 0.3 eV": 0.54, "0 to 1.5 eV": 0.59}, "shares_at_the_fermi_level_percent": {"Ni 3d": 33, "Tb 5d": 33, "Al 3p": 18, "the rest": 16}, "states_at_the_fermi_level_per_eV_per_atom_of_its_element": {"Tb 5d": 0.73, "Ni 3d": 0.36, "Al 3p": 0.57}}, "ground_state": {"method": "r²SCAN", "program": "our DFT code", "energy_above_hull_meV_per_atom": 0, "magnetic_order_without_4f_moments": "none"}, "notes_on_the_results": {"notes": ["Within 1.5 eV of the Fermi level the density of states, per eV and atom and averaged over about 0.1 eV, is highest (2.87) at −1.30 eV. Within 1.5 eV of the Fermi level it is lowest (0.22) at +1.25 eV."]}, "run_times": {"this_property": ["Our DFT code, r²SCAN single point with density of states (22 atoms, 6×6×6 k-mesh, 11×11×11 k-mesh for the density of states): 32 s on 16 vCPUs (AMD EPYC)."]}}